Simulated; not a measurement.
{"formula": "Cs3RbK2Cl6", "space_group": "C2/m", "property": "Bader charges", "method": {"name": "r²SCAN+rVV10, with Bader's analysis of the density", "program": "our DFT code", "known_error": "In our tests on over 100 crystals, our DFT code's and VASP's mean charges of an element differed by 0.01 e in the median, and by about 0.3 e at most, in perchlorates, where our DFT code's match a calculation with all the electrons."}, "notes": ["A Bader charge is not an oxidation state: in a salt it's usually smaller, and in an alloy it also counts how the atoms share the space.", "Our own script averages the atoms' charges, and gives any maximum of the density on a bond between two like atoms of a non-metal or metalloid to those atoms.", "The remaining notes are on the crystal's structure and ground state.", "The gap of a halide in r²SCAN+rVV10 is typically 25 to 35% too narrow, by our tests."], "structure": {"cell": {"a": 8.061, "b": 13.954, "c": 8.209, "beta": 109.11}, "sites": [["Cs", "2a", 0, 0, 0], ["Cs", "4g", 0, 0.3362, 0], ["Rb", "2d", 0, 0.5, 0.5], ["K", "4h", 0, 0.1673, 0.5], ["Cl", "4i", 0.232, 0, 0.7224], ["Cl", "8j", 0.2463, 0.329, 0.7259]], "relaxed_in": "r²SCAN+rVV10", "starting_structure": "a calculated one from the Alexandria database"}, "values": {"mean_charges_e": {"Cs": 0.85, "Rb": 0.85, "K": 0.86, "Cl": -0.85}, "mean_basin_volumes_Å3": {"Cs": 39.1, "Rb": 28.6, "K": 22.2, "Cl": 39.6}}, "ground_state": {"method": "r²SCAN+rVV10", "program": "our DFT code", "energy_above_hull_meV_per_atom": 30, "magnetic_order": "none"}, "run_times": {"this_property": ["Our DFT code, r²SCAN+rVV10 single point with Bader charges (12 atoms, 100 k-points): 23 s on 16 vCPUs (Intel Xeon)."]}}